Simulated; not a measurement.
{"formula": "Na2CdUSe4", "space_group": "P2/m", "property": "relaxed structure and formation energy", "method": {"name": "r²SCAN+rVV10", "program": "dft", "known_error": "On compounds of Pa to Cm in our tests, with or without rVV10, it missed over 50 measured formation enthalpies by 0.07 to 0.08 eV per atom and 147 volumes by 2.2% on average. Its competing phases and elements may have used any of our builds. Put on one zero, their energies agreed within 0.13 meV per atom in nine of ten, but about one magnetic run in fifty ended in another state."}, "notes": ["A learned potential took the relaxation's first steps, and DFT finished it. No distortion of lower symmetry was looked for, except any that an order of spins or orbitals brings, so the crystal may be unstable against one.", "In our tests the cohesive energies of Th to Cm missed by up to 1 eV per atom.", "A label such as Na1 counts that element's sites, in the structure's order.", "The formation energy is relative to bcc Na, hcp Cd, α-U and trigonal Se.", "Our list of phases has no other structure of this formula, so none was compared.", "A partly filled 5f shell has several states in r²SCAN, and a calculation can end in one that is up to 0.1 eV per atom above the lowest, with another gap and another ranking of the magnetic orders.", "The moments on uranium are the spins alone, without the orbital moment, which opposes the spin and is usually as large or larger. The real moments on uranium, and their order, may be quite different, or they may vanish.", "Uranium has no stable isotope, so this crystal is radioactive.", "r²SCAN+rVV10 can choose the wrong magnetic order, or give one to a crystal that really has none."], "caution": "Some of these results are doubtful; see the notes after them.", "structure": {"cell": {"a": 6.972, "b": 4.145, "c": 7.307, "beta": 109.44}, "sites": [["Na", "1a", 0, 0, 0], ["Na", "1e", 0.5, 0.5, 0], ["Cd", "1f", 0, 0.5, 0.5], ["U", "1g", 0.5, 0, 0.5], ["Se", "2m", 0.2437, 0, 0.7266], ["Se", "2n", 0.2593, 0.5, 0.2611]], "relaxed_in": "r²SCAN+rVV10", "before_relaxation": {"source": "a calculated one from the Alexandria database", "space_group": "P2/m", "cell": {"a": 7.114, "b": 4.144, "c": 7.443, "beta": 109.69}, "sites": [["Na", "1a", 0, 0, 0], ["Na", "1e", 0.5, 0.5, 0], ["Cd", "1f", 0, 0.5, 0.5], ["U", "1g", 0.5, 0, 0.5], ["Se", "2m", 0.2428, 0, 0.7212], ["Se", "2n", 0.2669, 0.5, 0.2636]]}}, "values": {"formation_energy_eV_per_atom": -1.301, "energy_above_hull_meV_per_atom": 30, "cohesive_energy_eV_per_atom": 3.85, "band_gap_eV": 0.49, "gap_is_direct": false, "least_direct_gap_eV": 0.66, "density_g_per_cm3": 5.94, "volume_Å3_per_atom": 24.89, "magnetic_order": "ferromagnetic", "kind_of_order_is_decided_in_this_method": false, "net_moment_μB_per_formula_unit": 2.0, "dimensions_of_bonding": 3, "is_polar": false, "nearest_neighbours_Å": {"U–Se": 2.81, "Cd–Se": 2.84, "Na–Se": 2.93}, "neighbours": {"Na1": "6 Se (4 at 2.98 and 2 at 3.02 Å) [NaSe₆ octahedron, angles 86 to 94°]", "Na2": "6 Se (2 at 2.93 and 4 at 3.02 Å) [NaSe₆ octahedron, angles 85 to 95°]", "Cd": "6 Se (4 at 2.84 and 2 at 2.90 Å) [CdSe₆ octahedron, angles 86 to 94°]", "U": "6 Se (2 at 2.81 and 4 at 2.86 Å) [USe₆ octahedron]", "Se1": "1 U at 2.81 Å, 2 Cd at 2.84 Å and 3 Na at 3.02 Å", "Se2": "2 U at 2.86 Å, 1 Cd at 2.90 Å and 3 Na (1 at 2.93 and 2 at 2.98 Å)"}, "lowest_mixture_of_other_formulas": [{"formula": "Na2USe3", "space_group": "C2/m", "share_of_atoms": 0.75, "formation_energy_eV_per_atom": -1.532, "structure_is_by_analogy": true}, {"formula": "CdSe", "space_group": "P6_3mc", "share_of_atoms": 0.25, "formation_energy_eV_per_atom": -0.726, "structure_is_from": "the Materials Project"}], "energy_above_that_mixture_meV_per_atom": 30}, "notes_on_the_results": {"notes": ["The hull is built from a list of measured and predicted phases of these elements, in the same method. Most of those were relaxed by a learned potential and then loosely by DFT, which in a few left the potential's cell as it was. Where a further search of such a phase's structure and magnetic order ended lower and lowers the hull, that result counts.", "Through its 6 Se, Na1 shares edges with 6 Na, 4 Cd and 2 U, and corners with 6 U. Through its 6 Se, Na2 shares edges with 6 Na, 2 Cd and 4 U, and corners with 6 Cd. Through its 6 Se, Cd shares edges with 6 Na, 2 Cd and 4 U, and corners with 6 Na. Through its 6 Se, U shares edges with 6 Na, 4 Cd and 2 U, and corners with 6 Na.", "The magnetic order is undecided, since the runs disagree on how the lowest states rank.", "The band gap is indirect, from Γ to the zone-boundary point k = (0, 0.5, 0.5). Both edges of the gap belong to the majority spin. The least direct gap within one spin lies at the zone-boundary point k = (0.5, 0, −0.5). r²SCAN puts the filled 5f levels of uranium too high and the empty ones too low, so the real gap may be much wider than r²SCAN's. Here k is in the reciprocal axes of the conventional cell.", "Its bands and formation energy have no values with spin–orbit coupling, since the further runs for that didn't find the crystal's gap again, even without the coupling. Those runs have no gap, with the coupling or without it."]}, "run_times": {"relaxation_and_ground_state": ["The learned potential PET-OMat, first guess at the structure, which DFT may not use (8 atoms): 13 s on 4 vCPUs (Intel Xeon).", "r²SCAN+rVV10 single point, 5 runs (8 atoms): from 15 s (96 k-points, light settings) to 38 s (112 k-points, spin-polarised, light settings) on 4 vCPUs (Intel Xeon), summing to 2.6 min.", "r²SCAN+rVV10 single point, 16 runs (spin-polarised): from 9 s (16 atoms, 56 k-points, light settings) to 42 s (16 atoms, 120 k-points) on 16 vCPUs, summing to 5.9 min.", "r²SCAN+rVV10 relaxation, 3 runs (spin-polarised): from 3.6 min (16 atoms, 48 k-points, 4 steps) to 6.6 min (8 atoms, 200 k-points, 8 steps) on 16 vCPUs (Intel Xeon), summing to 17 min.", "r²SCAN+rVV10 single point, 2 runs (16 atoms, 120 k-points, spin-polarised): 4.2 to 7.5 min each on 16 vCPUs (Intel Xeon).", "r²SCAN+rVV10 single point with band energies, 2 runs (8 atoms, 240 k-points, spin-polarised): 20 s (bands at 47 k-points) and 33 s (bands at 194 k-points) on 16 vCPUs (Intel Xeon).", "r²SCAN+rVV10 single point with band energies (8 atoms, 54 k-points, bands at 14 k-points, spin-polarised): 32 s on 4 vCPUs (Intel Xeon).", "r²SCAN+rVV10+SOC single point with band energies (8 atoms, 54 k-points, bands at 14 k-points): 17 s on 16 vCPUs (Intel Xeon).", "Together these used 9.7 vCPU-hours."]}}